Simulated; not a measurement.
{"guest": "Cl", "face": "Ir(111)", "about": "Cl in place of Ir, from the face inwards. That bears on whether it gathers at the face of a growing film of Ir, or is buried in it. The face was cut from the crystal with a = 3.86 Å.", "method": "Plane-wave PAW DFT in VASP 6.6.1, with its usual datasets at 450 eV. rev-vdW-DF2 made the structures, from the proposals of the learned potential PET-MAD. RPBE, BEEF-vdW and r²SCAN+rVV10 are single points on those, with all lengths scaled to each one's own lattice. The face is an ideal one, in a small cell with no other defect, and energies are electronic unless they say otherwise. The slab is Ir54, 11.1 Å thick with its lowest 18 atoms held, in a cell of 0.58 nm² by 24.6 Å. Its k-mesh is 3×3 for structures and 4×4 shifted for energies, which are extrapolated from a Gaussian smearing of 0.2 eV, and have a dipole correction. The slab's runs have no spin, and each state was tested for a magnet from one start in rev-vdW-DF2. Against rev-vdW-DF2's, lengths are +0.7% in RPBE, +0.6% in BEEF-vdW, -0.4% in r²SCAN+rVV10. The guest is counted from HCl less ½ H2, in the gas, and the atom that it replaces from solid Ir.", "search": "One Ir atom was replaced in each of 3 of its planes. At each site, PET-MAD relaxed 32 starts up to 1.5 Å off the site, and DFT the lowest one or two that stayed within 2.4 Å of it and left the other atoms on theirs. Any structure in which whole planes of the film had slid was set aside, even if lower, since these values are for the unfaulted film. The guest may be lower between the atoms, on top of the face, or where a neighbour has filled the site, none of which is sought here, and nor is any barrier.", "known_errors": ["Our check against measurements, mostly quoted ones, had only lone atoms in pure metals, with no halogen and only two on a lattice site. It added the interstitials' zero-point energies. For the deepest H's energy against the enthalpy of solution in the bulk, in 14 cases (H), rev-vdW-DF2 was off by a mean 0.11 eV (24% of their mean size), and by 21% in the changes between them, which met our mark. The first figure is 42% in RPBE, 52% in BEEF-vdW and 23% in r²SCAN+rVV10. For the face's state against the deepest, beside the enthalpy of segregation, in 15 cases (C, S, Si and H), rev-vdW-DF2 was off by a mean 0.29 eV (23% of their mean size), and by 56% in the changes between them, which missed our mark. The first figure is 25% in RPBE, 25% in BEEF-vdW and 30% in r²SCAN+rVV10. Those on a lattice site were off by 0.70 eV (50%) and 0.75 eV (79%), against measurements that we had marked beforehand as weak.", "In random samples, the differences between a case's states and tops moved by a mean 0.01 eV (1% of their mean size) and at most 0.10 eV, in 174 cases, with two more k-points each way in rev-vdW-DF2. Lone atoms' formation energies then moved by a mean 0.01 eV (1% of their mean size) and at most 0.14 eV, in 171 cases. The Bader charges' grid wasn't tested.", "Our DFT code, a second code with its own datasets, differed on the energies between states and tops by a mean 0.02 eV (1% of their mean size) and at most 0.14 eV, in 122 cases, and in r²SCAN+rVV10 by a mean 0.02 eV (1% of their mean size) and at most 0.15 eV, in 122 cases. It didn't repeat the formation energies.", "On lattice sites, a larger slab moved those differences in rev-vdW-DF2 by a mean 0.11 eV (13% of their mean size) and at most 0.53 eV, in 18 cases, and the formation energies by a mean 0.09 eV (5% of their mean size) and at most 0.59 eV, in 20 cases.", "Between the atoms, a larger slab moved those differences in rev-vdW-DF2 by a mean 0.08 eV (4% of their mean size) and at most 0.37 eV, in 9 cases, and the formation energies by a mean 0.05 eV (4% of their mean size) and at most 0.20 eV, in 9 cases.", "With three times the starts, on the same potential, 1 of 119 states and 1 of 15 tops were new or over 0.05 eV lower."], "sites": [{"site_under_the_outermost_atoms_Å": 0.0, "outcome": "No minimum was found with the guest on that site. DFT's starts ended 3 with the guest over 2.4 Å from the site."}, {"site_under_the_outermost_atoms_Å": 2.2, "the_guest_lies": "in the site", "formation_energy_eV": {"rev-vdW-DF2": 4.47, "RPBE": 5.06, "BEEF-vdW": 4.75, "r²SCAN+rVV10": 4.79, "range": "0.59 eV, 12% of their mean size", "signs": "agree"}, "energy_over_that_at_4.4_Å_eV": {"rev-vdW-DF2": -0.36, "RPBE": -0.38, "BEEF-vdW": -0.33, "r²SCAN+rVV10": -0.42, "range": "0.09 eV, 24% of their mean size", "signs": "agree"}, "in_rev-vdW-DF2": {"move_off_the_site_Å": 0.73, "height_over_the_clean_face's_outermost_atoms_Å": -1.46, "nearest_neighbours_Å": {"Ir": [2.32, 2.33, 2.33]}, "bader_charge_e": -0.23, "largest_move_of_a_film_atom_Å": 0.19, "it_and_its_neighbours_Å": "Cl 0.00 0.00 -1.46; Ir -1.51 -0.87 0.08; Ir 1.51 -0.87 0.08; Ir 0.00 1.74 0.08"}}, {"site_under_the_outermost_atoms_Å": 4.4, "the_guest_lies": "in the site", "formation_energy_eV": {"rev-vdW-DF2": 4.83, "RPBE": 5.44, "BEEF-vdW": 5.07, "r²SCAN+rVV10": 5.21, "range": "0.61 eV, 12% of their mean size", "signs": "agree"}, "in_rev-vdW-DF2": {"move_off_the_site_Å": 0.56, "height_over_the_clean_face's_outermost_atoms_Å": -4.53, "nearest_neighbours_Å": {"Ir": [2.37, 2.37, 2.4, 2.82, 2.82, 2.82, 2.83, 2.88, 2.89]}, "bader_charge_e": -0.26, "largest_move_of_a_film_atom_Å": 0.1, "it_and_its_neighbours_Å": "Cl 0.00 0.00 -4.53; Ir -0.92 2.18 -4.36; Ir -2.35 -0.30 -4.36; Ir -0.89 0.51 -6.69; Ir 0.47 1.32 -2.08; Ir -0.91 -1.07 -2.08; Ir 1.86 2.12 -4.38; Ir -0.90 -2.68 -4.38; Ir 1.88 0.52 -6.65; Ir 0.49 -1.89 -6.65"}}], "run_times": ["rev-vdW-DF2 single points on a crystal at several volumes in VASP (1 atoms): 359 s on 16 vCPUs (AMD EPYC).", "RPBE single points on a crystal at several volumes in VASP (1 atoms): 35 s on 16 vCPUs (AMD EPYC).", "BEEF-vdW single points on a crystal at several volumes in VASP (1 atoms): 226 s on 16 vCPUs (Intel Xeon).", "r²SCAN+rVV10 single points on a crystal at several volumes in VASP (1 atoms): 80 s on 16 vCPUs (AMD EPYC).", "a search with the learned potential PET-MAD, 4 runs (54 atoms): 49 to 70 s each on 16 vCPUs (AMD EPYC).", "rev-vdW-DF2 relaxation of a slab in VASP, with the learned potential PET-MAD choosing the steps, 9 runs (54 atoms): 747 to 1,688 s each on 16 vCPUs (AMD EPYC, Intel Xeon).", "rev-vdW-DF2 single point on a slab in VASP, with Bader's charges by critic2, 4 runs (54 atoms): 396 to 440 s each on 16 vCPUs (AMD EPYC, Intel Xeon).", "RPBE, BEEF-vdW and r²SCAN+rVV10 single points on a slab in VASP, 3 runs (54 atoms): 1,660 to 2,451 s each on 16 vCPUs (AMD EPYC, Intel Xeon).", "rev-vdW-DF2 test for spin in VASP, 3 runs (54 atoms): 1,408 to 1,888 s each on 16 vCPUs (AMD EPYC).", "rev-vdW-DF2 relaxation of a molecule, and its single points in four functionals, in VASP, 2 runs (2 atoms): 132 to 182 s each on 16 vCPUs (AMD EPYC)."]}